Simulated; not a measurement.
{"formula": "Ni8RuS8", "space_group": "Fm-3m", "property": "magnetic moments under pressure", "method": {"name": "r²SCAN, from cells of slightly less and more volume with the shape and atoms relaxed, at 0 K", "program": "dft", "known_error": "In our tests of r²SCAN on three strongly magnetic metals, the net moment's fall with pressure was within 12% of the measured one in two of them, but three times too small in YFe₂, and in 29 crystals whose d ln m/d ln V was 1 or more, another meta-GGA found no magnetic order in half, and typically differed by a factor of two in the rest."}, "caution": "The crystal's structure or ground state is in some doubt; see the notes after the results.", "structure": {"cell": {"a": 9.94}, "sites": [["Ni", "32f", 0.3737, 0.3737, 0.3737], ["Ru", "4a", 0, 0, 0], ["S", "8c", 0.25, 0.25, 0.25], ["S", "24e", 0.2401, 0, 0]], "relaxed_in": "r²SCAN", "starting_structure": "a guess, made by putting other elements into another crystal's structure, and relaxing or resizing it with learned potentials"}, "values": {"log_moment_slope_with_log_volume": 1.0, "hydrostatic_bulk_modulus_GPa": 138}, "ground_state": {"method": "r²SCAN", "program": "dft", "energy_above_hull_meV_per_atom": 0, "magnetic_order": "ferromagnetic", "kind_of_order_is_decided_in_this_method": false}, "notes_on_the_results": {"notes": ["With 2% less and more volume (steps of 0.02 in ln V), and the shape and atoms relaxed, in the same magnetic order, the pressure changes by +2.90 and −2.62 GPa, which is a bulk modulus of 138 GPa.", "The integral of the spin density's size, which is 0.15 μB per atom, changes by −2.07% when squeezed and by +1.92% when stretched, so d ln m/d ln V is 1.00. The net moment changes by −0.032 and +0.026 μB per formula unit.", "The remaining notes are on the crystal's structure and ground state.", "The magnetic order is undecided, since the lowest states are too close to rank with confidence. DFT often gives a metal weak moments that the real one lacks, so this one's may not be real."]}, "run_times": {"this_property": ["r²SCAN relaxation in a fixed cell, 3 runs (17 atoms, 7×7×7 k-mesh, spin-polarised, 3 steps): 15 to 20 s each on 16 vCPUs (AMD EPYC), summing to 52 s."]}}